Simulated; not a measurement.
{"formula": "Ga2Te5", "space_group": "Cmc2_1", "property": "point defect", "of": {"defect": "Br on Te's site", "site": ["Te", "4a", 0, 0.1442, 0.5707]}, "method": {"name": "r²SCAN+rVV10 supercell at one k-point, searched from several starting structures in PBEsol, corrected for its size, and set against HSE06's band edges", "program": "VASP 6.6.1, with our DFT code for the band edges and the permittivity, and pydefect 0.10.1 for the correction"}, "notes": ["Br₂ is taken as no richer than at 1000 K and 1 bar, and all else is at 0 K.", "Only the nearest neighbours are listed, so longer bonds may be left out.", "The remaining notes are on the crystal's structure and ground state.", "Without spin–orbit coupling, a narrow gap in r²SCAN+rVV10 of a compound of Sb, Te, Hg or Tl can be too wide as well as too narrow."], "caution": "The crystal's structure or ground state is in some doubt; see the notes after the results.", "values": {"host_band_gap_eV": 1.24, "stable_charges": [1, -1], "transition_levels": [{"charges": "+1/-1", "above_valence_band_eV": 0.93, "below_conduction_band_eV": 0.31}], "formation_energy_with_fermi_level_at_valence_band_top_eV": {"+1": 0.0, "-1": 1.86}, "formation_energy_with_fermi_level_in_mid_gap_eV": 0.62, "growth_for_these_energies": {"favours_the_defect": "most", "chemical_potentials_from_elements_at_0_K_eV": {"Br": -1.08, "Te": -0.03}, "in_equilibrium_with": ["Br₂ gas at 1000 K and 1 bar", "solid Ga₂Te₃ from the Materials Project"]}}, "structure": {"cell": {"a": 4.163, "b": 16.073, "c": 13.551}, "sites": [["Ga", "4a", 0, 0.0042, 0], ["Ga", "4a", 0, 0.3868, 0.343], ["Te", "4a", 0, 0.014, 0.802], ["Te", "4a", 0, 0.1442, 0.5707], ["Te", "4a", 0, 0.239, 0.2692], ["Te", "4a", 0, 0.3083, 0.9193], ["Te", "4a", 0, 0.3969, 0.5416]], "relaxed_in": "r²SCAN+rVV10", "starting_structure": "a guess, made by putting other elements into another crystal's structure, and relaxing or resizing it with learned potentials"}, "ground_state": {"method": "r²SCAN+rVV10", "program": "our DFT code", "energy_above_hull_meV_per_atom": 8, "magnetic_order": "none"}, "notes_on_the_results": {"notes": ["Charges from +1 to −1 were calculated, in a supercell of 56 atoms whose images lie 10.2 Å apart. There, at one mean-value k-point, away from Γ, VASP relaxed 14 defect structures with PBEsol, and then, with r²SCAN+rVV10, the best at each charge that the defect held. A relaxation stops, often at its first step in the second functional, once it is predicted to gain under 4 meV more in the first or 8 meV in the second, and that gain is counted. One that runs out of steps may have up to 50 meV left. The size correction (after Kumagai and Oba) uses a static permittivity of 13 to 92 by axis. Of three sites it is on the one that is lowest at a charge of +1, by 0.09 and 0.47 eV in PBEsol. Its other charges were started only there, and on another site its levels may differ. Of the five sites that Te has, only three were calculated.", "Aligned by the mean electrostatic potential, HSE06's valence-band top lies 0.12 eV below r²SCAN+rVV10's, and its conduction-band bottom 0.18 eV above r²SCAN+rVV10's, whose gap is 0.94 eV with the supercell's settings. These values leave out spin–orbit coupling, which narrows the ground state's gap by 0.06 eV. Unless it is said below, a deep level stays put while those edges move, so its depth changes by that edge's shift.", "The level (+1/−1) takes more than one electron at once (negative U), and there the charge 0 lies 0.30 eV higher by a hydrogen-like estimate.", "At a charge of +1, it has 1 Ga at 2.38 Å, where Te had 1 Ga at 2.57 Å and 2 Te at 3.02 Å (of which 2 Te are now 3.34 Å away). At a charge of −1, it has 1 Ga at 2.50 Å, where Te had 1 Ga at 2.57 Å and 2 Te at 3.02 Å (of which 2 Te are now 3.39 to 3.71 Å away), and lies 0.9 Å off the site, and one Ga atom has moved 0.9 Å towards the defect's site.", "The remaining notes are on the crystal's structure and ground state.", "The crystal lies 8 meV per atom above another structure of this formula, one from the Materials Project in space group I4/m."], "on_the_method": {"known_error": "Twenty donors' levels were 0.15 eV from measured ones on average, but the seven deeper than 0.1 eV were 0.4 off and the worst 1.4; formation energies were 0.5 eV off for Schottky and Frenkel pairs, nearly all in halides, and a like calculation of neutral oxygen vacancies was 0.8 eV off."}}, "run_times": {"this_property": ["Our DFT code, r²SCAN single point, 2 runs (14 atoms): 18 s (24 k-points) and 36 s (96 k-points) on 4 vCPUs (AMD EPYC).", "Our DFT code, r²SCAN single point with band energies, 2 runs (14 atoms, 24 k-points): 16 s (bands at 34 k-points) and 19 s (bands at 52 k-points) on 16 vCPUs (AMD EPYC).", "Our DFT code, HSE06 single point with band energies (14 atoms, 40 k-points, bands at 5 k-points): 3.9 min on 32 vCPUs (AMD EPYC).", "Our DFT code, r²SCAN single point with band energies (14 atoms, 81 k-points, bands at 4 k-points): 33 s on 4 vCPUs (AMD EPYC).", "Our DFT code, r²SCAN DFPT Γ-point phonons, permittivity and Born charges with their ground state (14 atoms, 81 k-points, 144-point k-mesh for the density and further k-points of its own for the field's response): 4.2 min on 16 vCPUs (AMD EPYC).", "pydefect, finite-size charge corrections, 13 runs: 2 to 4 s each on 4 vCPUs, summing to 44 s.", "Its runs, timed or not, include those on the perfect crystal, and any on an element, but not those behind its hull of competing phases."]}}